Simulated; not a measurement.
{"formula": "Li4SeO5", "space_group": "C2/c", "property": "point defect", "of": {"defect": "interstitial Li"}, "method": {"name": "DD-RSH-CAM supercell at one k-point, with the atoms held where r²SCAN left them after a search in PBEsol, and corrected for its size", "program": "VASP 6.6.1, with our DFT code for the band gap and the permittivities, and pydefect 0.10.1 for the correction"}, "notes": ["Charges from +1 to −1 were calculated, in a supercell of 80 atoms whose images lie 9.7 Å apart. There, at one mean-value k-point, away from Γ, VASP relaxed seven defect structures with PBEsol, and then, with r²SCAN, the best at each charge that the defect held. A relaxation stops, often at its first step in the second functional, once it is predicted to gain under 4 meV more in the first or 8 meV in the second, and that gain is counted. One that runs out of steps may have up to 50 meV left. The size correction (after Kumagai and Oba) uses a static permittivity of 5.8 to 12.8 by axis.", "Only its likeliest places were calculated, so a lower one may have been missed. Only the nearest neighbours are listed, so longer bonds may be left out.", "In our tests on nine oxides of Zn, Cd or main-group metals, DD-RSH-CAM's gap was always wider than the measured one, by 0.7 eV on average. So this gap may be too wide, and levels may lie nearer one edge or both than is given.", "The remaining notes are on the crystal's structure and ground state.", "The gap in r²SCAN is typically 20 to 30% too narrow, by our tests."], "caution": "Some of these results are doubtful; see the notes after them.", "structure": {"cell": {"a": 8.692, "b": 5.725, "c": 7.797, "beta": 98.22}, "sites": [["Li", "8f", 0.1063, 0.1717, 0.4432], ["Li", "8f", 0.1984, 0.3354, 0.1464], ["Se", "4e", 0, 0.6714, 0.25], ["O", "4e", 0, 0.3711, 0.25], ["O", "8f", 0.0889, 0.1785, 0.9265], ["O", "8f", 0.178, 0.3288, 0.6596]], "relaxed_in": "r²SCAN", "starting_structure": "a calculated one from the Materials Project"}, "values": {"host_band_gap_eV": 7.5, "stable_charges": null, "transition_levels": null}, "ground_state": {"method": "r²SCAN", "program": "our DFT code", "energy_above_hull_meV_per_atom": 0, "magnetic_order": "none"}, "notes_on_the_results": {"notes": ["VASP then ran DD-RSH-CAM on three of the defect's structures and on the perfect cell, with the atoms held. Those are the states that were stable in r²SCAN or might become so, and the hybrid hasn't tested any other charge. The valence-band top is the perfect cell's highest level, moved by r²SCAN's step from its k-point to the true top, and the gap of 7.5 eV is DD-RSH-CAM's by our DFT code. DD-RSH-CAM's share of exact exchange falls from 100% at short range to 35% at long range, which is the inverse of the crystal's electronic permittivity, and is half way between at 0.3 Å.", "The study in r²SCAN has these doubts. A charge more negative than 0 would be unusual for this defect, and isn't counted. Whether a charge more negative than 0 is stable isn't known, since that turns on an energy that this method can't give. The hybrid ran only on its structures, so a level beside a charge of −1 isn't settled here either.", "As the Fermi level rises through the gap, the defect's charge seems to go from +1 to −1. (+1/−1) isn't settled, and came out 5.92 eV above the valence-band top and 1.58 eV below the conduction-band bottom. It takes more than one electron at once, but there the charge 0 lies 0.07 eV higher, so near that a negative U isn't shown.", "Counting from the valence-band top, the study from r²SCAN's energies, in HSE06's gap of 4.8 eV, has (+1/0) at 3.60 eV; (0/−1) at 3.80 eV. That puts (+1/0) 1.21 eV and (0/−1) 1.01 eV below HSE06's conduction-band bottom. Not all of that study's levels are settled.", "At a charge of +1, it has 6 O at 1.94 to 2.27 Å and 4 Li at 2.19 to 2.36 Å. At a charge of −1, it has 5 O at 1.91 to 2.22 Å and 2 Li at 2.17 to 2.25 Å.", "At a charge of −1, DD-RSH-CAM leaves a force of 1.6 eV/Å, net of any in the perfect cell, on an atom, so that state might gain up to some tenths of an eV by relaxing.", "At a charge of −1 the defect has more electrons than its kind usually holds. The extra electrons may be trapped on the host's atoms beside it, and no run shows whether they would be lower if trapped far away.", "The remaining notes are on the crystal's structure and ground state.", "Learned potentials relaxed some other structures of this formula and put them higher, and DFT didn't calculate them, so one may still be lower."], "on_the_method": {"known_error": "This sort of defect wasn't checked systematically, but donors' levels deeper than 0.1 eV were 0.4 eV from measured ones on average, and anion vacancies' 0.2 eV."}}, "run_times": {"this_property": ["Our DFT code, r²SCAN DFPT permittivity and Born charges with their ground state (20 atoms, 48 k-points, further k-points of its own for the field's response): 12 s on 16 vCPUs (AMD EPYC).", "Our DFT code, RPA@r²SCAN dielectric matrix at one q-point with its ground state (20 atoms, 3 k-points, 801 empty bands, 150 eV screening cutoff): 12 s on 16 vCPUs (Intel Xeon).", "Our DFT code, DD-RSH-CAM single point (20 atoms, 30 k-points): 72 s on 16 vCPUs (Intel Xeon).", "Our DFT code, DD-RSH-CAM's screened stand-in single point with band energies (20 atoms, 30 k-points, bands at 2 k-points): 71 s on 16 vCPUs (Intel Xeon).", "Our DFT code, r²SCAN single point (20 atoms, 48 k-points): 14 s on 4 vCPUs (Intel Xeon Platinum 8175M).", "Our DFT code, HSE06 single point with band energies (20 atoms, 30 k-points, bands at 2 k-points): 23 s on 16 vCPUs (AMD EPYC).", "Our DFT code, r²SCAN single point with band energies (20 atoms, 108 k-points, bands at 4 k-points): 7 s on 4 vCPUs (AMD EPYC).", "Our DFT code, r²SCAN DFPT Γ-point phonons, permittivity and Born charges with their ground state (20 atoms, 48 k-points, further k-points of its own for the field's response): 25 s on 16 vCPUs (AMD EPYC).", "pydefect, finite-size charge corrections, 9 runs: 2 to 3 s each on 4 vCPUs, summing to 23 s.", "Its runs, timed or not, include those on the perfect crystal, and the semilocal search for the defect's structures."]}}